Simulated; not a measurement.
{"property": "adsorption energy", "adsorbate": "TaF5", "adsorbate_name": "tantalum pentafluoride", "adsorbate_formula": "F5Ta", "surface": "α-quartz SiO₂(0001) with 9.7 geminal silanols per nm²", "series": ["Adsorption of compounds of Ta on α-quartz SiO₂(0001) with 9.7 geminal silanols per nm², changing the ligands", "Adsorption of TaF5 on hydroxylated SiO₂, changing its form and face"], "definition": "The energy of the slab with one adsorbate, less those of the relaxed clean slab and the free adsorbate, so that a negative one means binding. It has no zero-point, thermal or spin–orbit term.", "method": "Plane-wave PAW DFT, with a dipole correction and Gaussian smearing of 0.01 eV, extrapolated to none. r²SCAN+rVV10 relaxed the slabs at a cutoff of 570 eV with the Γ point. rev-vdW-DF2, RPBE-D3, HSE06-D3 and ωB97M-V are self-consistent single points on those structures, at 510 eV (570 for ωB97M-V). D3 is the dftd3 library's, with zero damping for RPBE and Becke–Johnson damping for HSE06. The free adsorbate is in a box, at Γ. The DFT code's cutoffs are the middle of a smooth edge, and its single points have its search for lower electronic states. The slab's runs have no spin, and that with the adsorbate was tested for a magnetic state.", "slab": "The slab was cut from the bulk crystal, with five planes of Si. Its lowest layers are held at the bulk's places, and their cut bonds are capped with OH. Its top was annealed with the learned potential PET-MAD-S 1.6, and r²SCAN+rVV10 then chose among several forms. Its cell has 35 Si, 84 O and 28 H, and one adsorbate on one side, which is 0.70 per nm².", "search": "The learned potential PET-MAD with D3 and another learned potential proposed poses from 208 starts and 48 further moves. DFT took a few steps in 10 trials, and went on to relax 5. The search was for the whole molecule, and didn't look for its reactions, whose products may lie much lower. Starts were put in contact, so a barrier may lie between the gas and a structure here.", "known_errors": "Against 14 measured energies of small molecules on hydroxylated silica, r²SCAN+rVV10 failed our check. It missed them by 0.51 eV on average (95% of their mean), mostly binding too strongly, and changes between like cases by 0.30 eV (326%). The other methods' errors in the energies were 83% in rev-vdW-DF2, 78% in RPBE-D3, 101% in HSE06-D3 and 93% in ωB97M-V. All but one of those cases set a powder against the best site of a small patch of glass, which has deep hollows and strained Si. They leave out additions across a Si–O bond, by a rule made after the first results. On quartz, the one crystal, r²SCAN+rVV10's error was 5%. None of those adsorbates had F or Ta. In 76 adsorptions of molecules on silicon and, less often, its oxide and nitride, mostly weak ones, the mean differences from our values corrected to CCSD(T) were 8% (0.05 eV) for r²SCAN+rVV10, 10% for rev-vdW-DF2, 12% for ωB97M-V, 15% for RPBE-D3 and 17% for HSE06-D3. In 70 random cases, two searches that were at least as thorough as this one differed by over 0.05 eV in five (by up to 1.2 eV, or about 50%), and in a sixth only one of them found a minimum with the molecule whole. So a lower structure is missed in a few per cent or more. In 25 cases, 1.3 to 2 times the area moved the energy by 0.02 eV on average (1%), and 0.19 at most. In 27 cases on nine crystalline faces, a slab half as thick again moved it by 0.01 eV on average (1%) and 0.08 at most, but on rutile TiO₂(110) the thickness moved it by up to 0.3 eV (12%).", "notes": ["The energies count from a single molecule, but its vapour can be largely dimers or larger clusters, from which it would bind less strongly."], "adsorption_energy_eV": {"r²SCAN+rVV10": -1.25, "rev-vdW-DF2": -1.01, "RPBE-D3": -0.85, "HSE06-D3": -1.17, "ωB97M-V": -1.24}, "agreement": "The 5 functionals agree on the sign. They span 0.40 eV, or 32% of r²SCAN+rVV10's value.", "log10_of_the_desorption_rate_per_s": {"about": "Only an estimate, which takes the binding energy for the barrier. Its prefactor of 1e16 per second is assumed, and could be off by two or three powers of ten. Each 0.1 eV of error in the energy is about another, and r²SCAN+rVV10 mostly binds too strongly, so the true rate is probably higher, and may lie outside the range. A reaction may come first.", "150 °C": {"r²SCAN+rVV10": 1, "range_over_the_functionals": [1, 6]}, "300 °C": {"r²SCAN+rVV10": 5, "range_over_the_functionals": [5, 9]}}, "in_r²SCAN+rVV10": {"geometry": {"about": "A bond here is a distance within 0.4 Å of the sum of two covalent radii, or 0.3 Å with H.", "binding": "Its Ta is bonded to 1 O of the surface. It accepts 1 hydrogen bond.", "bonds_to_the_surface": {"adsorbate Ta (which had bonds to 5 F) to surface O (which had bonds to 1 H and 1 Si)": {"ang": [2.21], "bond_index_ICOBI": [0.35]}}, "hydrogen_bonds_ang": [{"surface O–H···F": 1.7}], "height_of_its_lowest_F_over_the_outermost_O_ang": 1.67, "its_most_changed_bonds_free_and_adsorbed_ang": {"Ta–F": [[1.842, 1.892], [1.877, 1.921], [1.842, 1.869], [1.877, 1.873]]}, "largest_move_in_the_slab_but_for_H_ang": {"O": 0.52}, "shortest_distance_to_its_periodic_images_ang": 9.37}, "parts_of_the_energy_eV": {"straining_the_slab": 0.44, "straining_the_adsorbate": 0.43, "joining_the_two_in_those_shapes": -2.12}, "rVV10's_term_within_the_whole_eV": -0.26, "bader_charges_e": {"net_on_the_adsorbate's_atoms": -0.09, "at_its_closest_bonds_before_and_after": {"adsorbate Ta (which had bonds to 5 F)": [3.2, 3.25], "surface O (which had bonds to 1 H and 1 Si)": [-1.47, -1.47]}}, "dipole_of_the_free_adsorbate_debye": 0.01, "shift_of_the_vacuum_level_on_adsorption_eV": 0.35, "vibrations": {"about": "Harmonic and unscaled. The slab is fixed but for atoms bonded to the adsorbate (unless 6.5 or more times as heavy as their partner), so some modes are partly the slab's. The zero-point change is with all of it fixed. The adsorbed list has only modes with over 12% of their kinetic energy on the adsorbate, so it may lack the Ta–O stretching against the surface, in which mostly the slab's lighter atom moves. Modes against the surface are rough, and those under 100 cm⁻¹ aren't listed.", "free_per_cm": [738, 713, 711, 660, 649, 280, 279, 237, 204, 203, 104, 102], "adsorbed_per_cm": [739, 694, 675, 650, 626, 577, 321, 289, 240, 228, 223, 197, 190, 148, 105], "change_of_zero_point_energy_on_adsorption_eV": 0.02}, "other_relaxed_structures": [{"binding": "Its Ta is bonded to 2 O of the surface. It accepts 1 hydrogen bond.", "closest_bonds": ["adsorbate Ta (which had bonds to 5 F) to surface O (which had bonds to 1 H and 1 Si), 2.31 Å", "adsorbate Ta (which had bonds to 5 F) to surface O (which had bonds to 1 H and 1 Si), 2.40 Å"], "energy_from_the_same_zero_eV": -0.95}], "structure": {"about": "In Å, from the slab's nearest atom, with z along the outward normal.", "cell_ang": [[12.878, 0.0, 0.0], [-6.439, 11.153, 0.0], [0.0, 0.0, 30.0]], "adsorbate": ["Ta -0.04 -2.62 1.75", "F 1.67 -2.33 1.00", "F -0.41 -0.76 1.46", "F -1.89 -2.91 1.81", "F 0.25 -4.47 1.70", "F 0.34 -2.41 3.54"], "nearest_atoms_of_the_slab": ["H 0.00 0.00 0.00", "O -0.45 -2.77 -0.41", "H -1.42 -2.79 -0.64", "O 0.38 0.38 -0.81", "H 1.01 -5.40 -0.68", "H 3.34 -4.06 -0.49", "O 1.43 -4.58 -1.02", "Si 0.61 -3.32 -1.59", "O 1.75 -2.27 -2.01", "O -3.17 -2.88 -0.93", "H -3.59 -3.72 -0.66", "H 4.61 -2.10 -0.58", "O 4.29 -3.86 -0.52", "O 0.63 -7.12 -0.51", "H 2.40 0.73 -0.52", "H -0.33 -7.29 -0.49", "Si -0.34 1.64 -1.54"]}}, "orbital_levels_from_the_vacuum_eV": {"about": "A thin slab's edges differ from a thick crystal's, and may be those of either face. An empty level within 1.2 eV of the vacuum is left out.", "r²SCAN+rVV10": {"clean_slab_over_the_whole_zone": {"highest_filled": -8.37, "lowest_empty": -1.91}, "free_adsorbate": {"highest_filled": -10.66, "lowest_empty": -3.19}, "with_the_adsorbate_on_the_mesh": {"highest_filled": -8.7, "lowest_empty": -3.21, "shares_of_those_on_the_adsorbate": [0.0, 0.96]}}, "HSE06": {"clean_slab_over_the_whole_zone": {"highest_filled": -9.29, "lowest_empty": -1.64}, "free_adsorbate": {"highest_filled": -11.84, "lowest_empty": -2.84}, "with_the_adsorbate_on_the_mesh": {"highest_filled": -9.63, "lowest_empty": -2.82, "shares_of_those_on_the_adsorbate": [0.0, 0.95]}}}, "runs_below": "They are those on the slab with its adsorbate, and any that ran out of memory. The references' had like inputs, and are left out with their warnings. The first steps were stopped after six on purpose, which the DFT code can call a failure.", "run_times": ["relaxations with a learned potential, and not DFT (153 atoms): 29 s on one shared H100.", "search for poses with the learned potential PET-MAD-S 1.6.0 and D3 (153 atoms): 1,394 s on 16 vCPUs (Intel Xeon).", "r²SCAN+rVV10 first steps from several poses in the DFT code, 3 runs (153 atoms): 270 to 416 s each on 8 vCPUs (AMD EPYC, Intel Xeon).", "r²SCAN+rVV10 relaxation, 5 runs (153 atoms): 132 to 483 s each on 8 vCPUs (Intel Xeon).", "r²SCAN+rVV10 forces at displaced structures, for vibrations, in the DFT code (153 atoms): 1,213 s on 8 vCPUs (AMD EPYC).", "r²SCAN+rVV10 single point, 2 runs (153 atoms): 270 to 310 s each on 8 vCPUs (AMD EPYC, Intel Xeon).", "rev-vdW-DF2 and RPBE single points (153 atoms): 34 s on 8 vCPUs (AMD EPYC).", "HSE06 single point (153 atoms): 408 s on 8 vCPUs (Intel Xeon).", "run in the DFT code that needed more memory: 728 s on 8 vCPUs (Intel Xeon).", "ωB97M-V single point (153 atoms): 531 s on 16 vCPUs (Intel Xeon)."]}